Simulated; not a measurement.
{"formula": "InAlSb2", "space_group": "I-42d", "property": "lattice thermal conductivity", "of": {"temperature_K": 600}, "method": {"name": "the phonons' Boltzmann equation with three-phonon, four-phonon and isotope scattering, and wave-like tunnelling between branches, on forces from r²SCAN+rVV10", "program": "The DFT code, phono3py 4.13 and FourPhonon 1.3, with our own scripts for the force constants", "known_error": "In our test of r²SCAN near 300 K on 44 crystals that are bonded in three dimensions, it lay typically 13% above single crystals' measured values and 50% above polycrystals', and one in ten was off by a factor of 2."}, "notes": ["In and Al are ordered here on sites with like surroundings, over which a real sample may mix them at random. The conductivity is the ordered model's. Scattering by disorder is left out, so the disordered alloy's may be several times lower, above all where it mixes unlike masses.", "The conductivity is a mean over directions, for the perfect lattice as it is at 0 K, whether or not that survives to this temperature.", "The force constants were fitted to the forces in 140 randomly displaced supercells, with Born charges found by perturbation theory with r²SCAN.", "The strongest bonds set the cubic forces' share, which says little of a loosely held atom.", "The carriers' medians are weighted by the heat that each mode carries, and that of the free path needn't be the product of the other two. These medians follow whichever modes still carry the heat, so more scattering can raise them.", "Branches are counted from the lowest at each wavevector.", "The phonons' mesh has 1,210 wavevectors, and a listed mode's share of the heat is that of all its equivalent wavevectors together. The modes nearest Γ also stand for the longer waves that the mesh misses, so their shares, and those of the lowest frequencies, depend on the mesh. The four-phonon rates are sampled at random, so the lifetime and share of a mode that is scattered mostly that way can be far off.", "Tunnelling between branches is in the conductivity, and is left out of the shares of the heat and of the medians. Tunnelling isn't calculated again for any figure in grains, with one isotope or without four-phonon scattering.", "The grains' walls are taken to scatter every phonon.", "Wavevectors q are in the reciprocal axes of the conventional cell.", "The values leave out spin–orbit coupling.", "The remaining notes are on the crystal's structure and ground state.", "Without spin–orbit coupling, a narrow gap in r²SCAN+rVV10 of a compound of Sb, Te, Hg or Tl can be too wide as well as too narrow.", "With spin–orbit coupling a gap in r²SCAN+rVV10 is usually too narrow, so it needn't be nearer the real one than the gap without."], "structure": {"cell": {"a": 6.335, "c": 12.634}, "sites": [["In", "4a", 0, 0, 0], ["Al", "4b", 0, 0, 0.5], ["Sb", "8d", 0.271, 0.25, 0.125]], "relaxed_in": "r²SCAN+rVV10", "starting_structure": "a calculated one from the Alexandria database"}, "values": {"conductivity_W_per_m_K": 6.3, "conductivity_by_axis_W_per_m_K": {"a": 6.5, "b": 6.5, "c": 5.9}, "isotopically_pure_conductivity_W_per_m_K": 6.3, "conductivity_in_100_nm_grains_W_per_m_K": 2.5, "lattice_thermal_diffusivity_mm2_per_s": 4.9, "isochoric_heat_capacity_MJ_per_m3_K": 1.29, "heat_carriers": {"median_free_path_nm": 290, "median_speed_km_per_s": 2.1, "median_lifetime_ps": 120, "percent_of_heat_capacity_that_carries_half_the_heat": 0.45}, "frequency_below_which_heat_is_carried_cm-1": {"50%": 26, "90%": 72}, "percent_of_heat_by_frequency_cm-1": {"0 to 20": 28, "20 to 30": 31, "30 to 40": 16, "40 to 50": 6, "50 to 60": 4, "60 to 70": 3, "70 to 80": 3, "80 to 90": 2, "90 to 100": 1, "over 100": 5}, "percent_of_heat_by_branch": {"1": 31, "2": 29, "3": 22, "4": 2, "5": 3, "6": 2, "7 to 24": 11}, "modes_that_carry_the_most_heat": [{"branch": 3, "at": "q = (1/11, 0, 0)", "equivalent_wavevectors": 4, "frequency_cm-1": 19, "speed_km_per_s": 3.9, "lifetime_ps": 290, "percent_of_heat": 6.7}, {"branch": 2, "at": "q = (1/11, 0, 1/5)", "equivalent_wavevectors": 8, "frequency_cm-1": 18, "speed_km_per_s": 2.5, "lifetime_ps": 240, "percent_of_heat": 4.3}, {"branch": 3, "at": "q = (1/11, 0, 1/5)", "equivalent_wavevectors": 8, "frequency_cm-1": 30, "speed_km_per_s": 3.9, "lifetime_ps": 90, "percent_of_heat": 3.9}, {"branch": 1, "at": "q = (1/11, 0, 0)", "equivalent_wavevectors": 4, "frequency_cm-1": 12, "speed_km_per_s": 2.5, "lifetime_ps": 340, "percent_of_heat": 3.2}, {"branch": 3, "at": "q = (0, 0, 1/5)", "equivalent_wavevectors": 2, "frequency_cm-1": 20, "speed_km_per_s": 3.8, "lifetime_ps": 230, "percent_of_heat": 2.9}, {"branch": 3, "at": "q = (1/11, 1/11, 0)", "equivalent_wavevectors": 4, "frequency_cm-1": 28, "speed_km_per_s": 4.0, "lifetime_ps": 120, "percent_of_heat": 2.7}, {"branch": 1, "at": "q = (2/11, 1/11, 1/5)", "equivalent_wavevectors": 16, "frequency_cm-1": 24, "speed_km_per_s": 2.0, "lifetime_ps": 150, "percent_of_heat": 2.6}, {"branch": 2, "at": "q = (1/11, 0, 0)", "equivalent_wavevectors": 4, "frequency_cm-1": 12, "speed_km_per_s": 2.4, "lifetime_ps": 280, "percent_of_heat": 2.5}], "heat_capacity_weighted_anharmonic_linewidth_percent_of_frequency": 1.6, "cubic_forces_at_classical_thermal_displacements_percent_of_harmonic": 25, "four_phonon_percent_of_heat_carrying_phonons_scattering": 25, "tunnelling_percent_of_conductivity": 2}, "ground_state": {"method": "r²SCAN+rVV10", "program": "dft", "energy_above_hull_meV_per_atom": 0, "magnetic_order": "none"}, "notes_on_the_results": {"notes": ["The conductivity would be 39% higher without four-phonon scattering, and unchanged in the relaxation-time approximation.", "Our own correction for the longest sound waves, which phono3py's mesh samples poorly, gives 15% of the conductivity.", "A separate calculation of its harmonic spectrum, by frozen waves, found no imaginary mode at its own wavevectors."]}, "run_times": {"this_property": ["Drawing of randomly displaced supercells: 1 s on 4 vCPUs (Intel Xeon).", "r²SCAN+rVV10 single point, 128 runs: from 6 s (24 atoms, 12 k-points) to 21 s (40 atoms, 16 k-points) on 16 vCPUs, summing to 23 min.", "r²SCAN+rVV10 single point, 16 runs (24 atoms, 9 k-points): 17 to 27 s each on 4 vCPUs, summing to 5.5 min.", "r²SCAN DFPT permittivity and Born charges with their ground state (8 atoms, 5×5×5 k-mesh, 5×5×5 k-mesh for the density and further k-points of its own for the field's response): 32 s on 16 vCPUs (AMD EPYC).", "phono3py and FourPhonon, phonon Boltzmann transport with three-phonon scattering and randomly sampled four-phonon processes, after a fit of force constants to given forces (8 atoms, 1,210 three-phonon q-points): 2.6 min on 16 vCPUs (AMD EPYC).", "Together these used 7.4 vCPU-hours."]}}